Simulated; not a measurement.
{"formula": "LaNiCuSi2", "space_group": "I-4m2", "property": "plasma frequency and Fermi velocity", "method": {"name": "r²SCAN", "program": "The DFT code and BoltzTraP2 26.3.1", "known_error": "In our tests on 28 metals, its plasma frequencies missed the measured ones by 13% in the median and were mostly too high, most of all in the magnets Fe and FeSn, at 1.7 and 2.6 times the measured."}, "notes": ["BoltzTraP2 interpolated the bands from 264 irreducible k-points. The sums over the Fermi surface are at 300 K, without spin–orbit coupling. The plasma frequency is Drude's, unscreened. All electrons are taken to have one mean free path λ, which isn't calculated. Correlations that make electrons heavier are left out."], "caution": "The crystal's structure or ground state is in some doubt; see the notes after the results.", "values": {"plasma_frequency_eV": 5.2, "rms_fermi_velocity_1e5_m_per_s": 6.42, "resistivity_times_mean_free_path_1e-16_ohm_m2": 12.1, "lowest_plasma_frequency_eV": 4.77, "highest_plasma_frequency_eV": 5.96, "resistivity_times_mean_free_path_along_best_axis_1e-16_ohm_m2": 9.47, "resistivity_times_mean_free_path_along_worst_axis_1e-16_ohm_m2": 14.0}, "structure": {"cell": {"a": 4.137, "c": 9.704}, "sites": [["La", "2a", 0, 0, 0], ["Ni", "2c", 0, 0.5, 0.25], ["Cu", "2d", 0, 0.5, 0.75], ["Si", "4e", 0, 0, 0.371]], "relaxed_in": "r²SCAN", "starting_structure": "a calculated one from the Materials Project"}, "ground_state": {"method": "r²SCAN", "program": "dft", "energy_above_hull_meV_per_atom": 15, "magnetic_order": "none"}, "notes_on_the_results": {"notes": ["The plasma frequency is 4.77 eV in the ab plane and 5.96 along c, with a root mean square of 5.20. On their own k-mesh, these sums have 0.42 states per eV and atom at the Fermi level.", "The resistivity times λ is 14.0 × 10⁻¹⁶ Ω m² in the ab plane and 9.47 along c, with a harmonic mean of 12.1.", "The remaining notes are on the crystal's structure and ground state.", "The crystal lies 15 meV per atom above another structure of this formula, one built by analogy with a form of LaNiCuSn₂, in space group P4/nmm."]}, "run_times": {"this_property": ["r²SCAN single point with band energies, 3 runs (5 atoms, 512 k-points): from 12 s (bands at 89 k-points) to 22 s (bands at 320 k-points) on 4 vCPUs (AMD EPYC), summing to 53 s.", "BoltzTraP2, band interpolation and Boltzmann transport, 2 runs (5 atoms, 3 bands): 6 s (89 irreducible k-points) and 6 s (264 irreducible k-points) on 4 vCPUs (AMD EPYC).", "Together these used 4.3 vCPU-minutes."]}}